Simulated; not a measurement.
{"property": "binding energies and charge levels of a defect pair", "host": "silicon", "formula": "Si", "space_group": "Fd-3m", "defect": "S on a site of Si next to a vacancy of Si", "symbol": "S_Si–v_Si", "method": "The defects' values and the gaps are calculated by DFT, and not measured. The main ones are the hybrid HSE06's, with r²SCAN's beside them where those were obtained. The program is the DFT code, a plane-wave PAW code, at 420 eV, with one mean-value k-point in each supercell. In every functional the cell is held at r²SCAN's lattice, and the host's sites and the distances between them are r²SCAN's. At each charge r²SCAN relaxed many starts in the small cell (sites, bonds made or broken, spins and random moves), and the best of those in the main cell. HSE06 then relaxed the best few at the charges that might be stable, with further starts where a carrier might settle on one atom. In the main cell the lowest states' energies add r²SCAN's change from that k-point to a 2×2×2 mesh. Charged cells have Kumagai and Oba's correction (Phys. Rev. B 89, 195205), by our own code, with the static permittivity. Band edges are the perfect crystal's in the same functional, a hybrid's from a coarse mesh plus r²SCAN's change to a fine one, and they aren't shifted to the measured gap. As a check of the size, r²SCAN's lowest structures were relaxed again in the large cell. There is no spin–orbit coupling, dispersion term or vibrational energy. Each run's spin is collinear and fixed. Open shells with no net spin were tried only on dangling bonds in a covalent crystal, or where some moments had turned over by themselves. Holes on separate anions were mostly tried only with parallel spins, so their net spin is undecided.", "known_error": "Against 60 measured levels of pairs, most of them in Si and none a deep one in an oxide, this method's HSE06 missed by 0.09 eV on average and by at most 0.42, so close levels or spins may be in the wrong order, and 14 of the 60 came out metastable or at or beyond a band's edge. Against 18 measured binding energies HSE06 missed by 0.21 eV on average and by at most 0.74, nearly always binding too strongly. Other functionals' values weren't checked against measurements. Levels in wide-gap oxides and nitrides are probably less sure, since they move with the share of exact exchange. The large cell moved about 95% of r²SCAN's levels and bindings by 0.09 eV or less, though it tends to move a layered host's further. Searching 61 defects again, with three times the random moves, found a lower state in HSE06 for 5 of them, by 0.2 to 0.5 eV, and at 7 of 183 stable charges.", "definitions": "The two parts are nearest neighbours of their kinds of site, and an interstitial lies beside its partner or on an atom beside it. A binding energy is the separate parts' energy less the pair's, so it's positive where they attract. At a fixed charge the parts share it in the cheapest way that their counted states allow, which may leave a hole (h⁺) or an electron (e⁻) to the crystal. At a given Fermi level each has its own stable charge, and electrons come and go at that level. A neutral defect is the lowest of its neutral state and its charged ones with their carriers given to the crystal, at the band's edge or self-trapped. Each charge has the lowest sites, shape and spin that were found for it, so a level may join states on unlike sites. Levels are thermodynamic. Stable charges, structures and unlabelled values are HSE06's. A level at or just beyond an edge is of a localised state, and may lie inside the real gap, above all where HSE06's is too narrow. Another functional's values are for the same charges, from its own valence band, and may lie outside its own gap. They're left out where no such state was obtained in it, or its lowest isn't counted. A state isn't counted if a carrier has over 30% of its weight spread on the far half of the atoms, so shallow, hydrogen-like levels are missing, and such a donor or acceptor shows as charged across the gap. Nor is one in which the host breaks down at an extreme charge, by joining its anions with more holes than the parts bring or by further atoms leaving their sites, though most that have a milder charge's shape do count, as do most pairs with v_O at +2. Such states weren't searched in full. A state's energy is its cell's less the perfect cell's, with its electrons exchanged at the valence band's top and no reservoir for its atoms. Its nearest atoms are in Å from its middle. An atom's moment is the spin in its share of the cell, which can be a neighbour's dangling bond's. A small v is a vacancy.", "notes_with_values_in_HSE06_unless_they_name_another_method": ["Some of these results are doubtful; see the notes after them."], "band_gap_eV": {"HSE06": 1.14, "r2SCAN": 0.77}, "binding_energies": {"at_fixed_charge": [{"reaction": "S_Si(+1) + v_Si(0) → S_Si–v_Si(+1)", "binding_eV": {"HSE06": 2.58, "r2SCAN": 2.45, "r2SCAN_in_the_large_cell": 2.45}}, {"reaction": "S_Si(+1) + v_Si(-1) → S_Si–v_Si(0)", "binding_eV": {"HSE06": 2.73, "r2SCAN": 2.57, "r2SCAN_in_the_large_cell": 2.57}}, {"reaction": "S_Si(0) + v_Si(-1) → S_Si–v_Si(-1)", "binding_eV": {"HSE06": 2.58, "r2SCAN": 2.34, "r2SCAN_in_the_large_cell": 2.33}}], "by_fermi_level_in_HSE06": [{"fermi_level": "the valence band's top", "reaction": "S_Si(+2) + v_Si(+2) + 3 e⁻ → S_Si–v_Si(+1)", "binding_eV": {"HSE06": 1.8}}, {"fermi_level": "mid-gap", "reaction": "S_Si(+1) + v_Si(0) + e⁻ → S_Si–v_Si(0)", "binding_eV": {"HSE06": 2.59}}, {"fermi_level": "the conduction band's bottom", "reaction": "S_Si(0) + v_Si(-2) → S_Si–v_Si(-1) + e⁻", "binding_eV": {"HSE06": 2.43}}], "between_neutral_defects_in_HSE06": {"binding_eV": {"HSE06": 2.92}, "with_their_carriers_in_the_crystal": []}}, "stable_charges_in_HSE06": [1, 0, -1], "charge_transition_levels": [{"transition": "(+1/0)", "above_valence_band_eV": {"HSE06": 0.56, "r2SCAN": 0.34, "r2SCAN_in_the_large_cell": 0.36}, "below_conduction_band_in_HSE06_eV": 0.58}, {"transition": "(0/-1)", "above_valence_band_eV": {"HSE06": 1.05, "r2SCAN": 0.82, "r2SCAN_in_the_large_cell": 0.81}, "below_conduction_band_in_HSE06_eV": 0.09}], "levels_at_or_just_beyond_an_edge_in_HSE06": [{"transition": "(+2/+1)", "above_valence_band_eV": {"HSE06": -0.01, "r2SCAN": -0.12, "r2SCAN_in_the_large_cell": -0.07}, "below_conduction_band_in_HSE06_eV": 1.15}], "parts_alone": {"S_Si": {"stable_charges_in_HSE06": [2, 1, 0], "charge_transition_levels": [{"transition": "(+2/+1)", "above_valence_band_eV": {"HSE06": 0.54, "r2SCAN": 0.22, "r2SCAN_in_the_large_cell": 0.22}, "below_conduction_band_in_HSE06_eV": 0.61}, {"transition": "(+1/0)", "above_valence_band_eV": {"HSE06": 0.91, "r2SCAN": 0.58, "r2SCAN_in_the_large_cell": 0.57}, "below_conduction_band_in_HSE06_eV": 0.24}]}, "v_Si": {"stable_charges_in_HSE06": [2, 1, 0, -1, -2], "charge_transition_levels": [{"transition": "(+2/+1)", "above_valence_band_eV": {"HSE06": 0.09, "r2SCAN": -0.12, "r2SCAN_in_the_large_cell": -0.12}, "below_conduction_band_in_HSE06_eV": 1.05}, {"transition": "(+1/0)", "above_valence_band_eV": {"HSE06": 0.15, "r2SCAN": 0.06, "r2SCAN_in_the_large_cell": 0.08}, "below_conduction_band_in_HSE06_eV": 1.0}, {"transition": "(0/-1)", "above_valence_band_eV": {"HSE06": 0.71, "r2SCAN": 0.46, "r2SCAN_in_the_large_cell": 0.48}, "below_conduction_band_in_HSE06_eV": 0.43}, {"transition": "(-1/-2)", "above_valence_band_eV": {"HSE06": 0.99, "r2SCAN": 0.79, "r2SCAN_in_the_large_cell": 0.75}, "below_conduction_band_in_HSE06_eV": 0.16}]}}, "states": [{"method": "HSE06, with r²SCAN's change to the finer mesh in its energy", "charge": 2, "stable_for_fermi_levels_eV": null, "net_spin_μB": 0, "structure": "One S lies on a 4-fold site of Si, with 3 Si at 2.31 Å. A 4-fold site of Si is empty, 2.51 Å from the S.", "energy_eV": {"HSE06": 372.571}, "of_which_Kumagai_Oba_correction_eV": 0.269}, {"method": "HSE06, with r²SCAN's change to the finer mesh in its energy", "charge": 1, "stable_for_fermi_levels_eV": [0.0, 0.56], "net_spin_μB": 1, "structure": "One S lies on a 4-fold site of Si, with 3 Si at 2.31 to 2.32 Å. A 4-fold site of Si is empty, 2.51 Å from the S. Its largest moments, in μB, are 0.54 on Si.", "energy_eV": {"HSE06": 372.562}, "of_which_Kumagai_Oba_correction_eV": 0.047, "nearest_atoms": ["S 0.72 0.72 -0.73", "Si -1.80 0.29 2.10", "Si 0.30 -1.80 2.10", "Si 2.03 -0.65 -2.04", "Si -0.65 2.03 -2.04", "Si 2.03 2.03 0.67", "Si -2.13 -2.13 -0.63"], "next_state_found": {"method": "HSE06, with r²SCAN's change to the finer mesh in its energy", "higher_by_eV": {"HSE06": 0.09}, "net_spin_μB": 1, "structure": "One S lies on a 4-fold site of Si, with 3 Si at 2.31 Å. A 4-fold site of Si is empty, 2.50 Å from the S. Its largest moments, in μB, are 0.37 on Si, 0.36 on Si and -0.12 on Si."}}, {"method": "HSE06, with r²SCAN's change to the finer mesh in its energy", "charge": 0, "stable_for_fermi_levels_eV": [0.56, 1.05], "net_spin_μB": 0, "structure": "One S lies on a 4-fold site of Si, with 3 Si at 2.30 to 2.31 Å. A 4-fold site of Si is empty, 2.52 Å from the S.", "energy_eV": {"HSE06": 373.126}, "of_which_Kumagai_Oba_correction_eV": 0, "nearest_atoms": ["S 0.73 0.73 -0.73", "Si 0.03 -1.78 1.79", "Si -1.80 0.37 2.15", "Si -1.80 -2.14 -0.38", "Si -0.65 2.03 -2.03", "Si 2.02 -0.67 -2.04", "Si 2.02 2.04 0.67"], "next_state_found": {"method": "HSE06, with r²SCAN's change to the finer mesh in its energy", "higher_by_eV": {"HSE06": 0.01}, "net_spin_μB": 2, "structure": "One S lies on a 4-fold site of Si, with 3 Si at 2.31 Å. A 4-fold site of Si is empty, 2.49 Å from the S. Its largest moments, in μB, are 0.38 on Si, 0.38 on Si and 0.38 on Si."}}, {"method": "HSE06, with r²SCAN's change to the finer mesh in its energy", "charge": -1, "stable_for_fermi_levels_eV": [1.05, 1.14], "net_spin_μB": 1, "structure": "One S lies on a 4-fold site of Si, with 3 Si at 2.31 Å. A 4-fold site of Si is empty, 2.50 Å from the S. Its largest moments, in μB, are 0.25 on Si and 0.24 on Si.", "energy_eV": {"HSE06": 374.177}, "of_which_Kumagai_Oba_correction_eV": 0.142, "nearest_atoms": ["S -0.72 0.72 -0.72", "Si 2.00 0.34 1.83", "Si 2.00 -1.84 -0.35", "Si -0.44 -1.92 1.92", "Si -2.03 -0.67 -2.01", "Si -2.03 2.01 0.67", "Si 0.68 2.02 -2.02"]}, {"method": "HSE06, with r²SCAN's change to the finer mesh in its energy", "charge": -2, "stable_for_fermi_levels_eV": null, "net_spin_μB": 0, "structure": "One S lies on a 4-fold site of Si, with 3 Si at 2.30 to 2.31 Å. A 4-fold site of Si is empty, 2.49 Å from the S.", "energy_eV": {"HSE06": 375.55}, "of_which_Kumagai_Oba_correction_eV": 0.468}], "search": {"charges_tried": [-4, -3, -2, -1, 0, 1, 2, 3, 4], "r2SCAN_relaxations_in_the_small_cell": 462, "r2SCAN_relaxations_in_the_main_cell": 84, "HSE06_relaxations": 14}, "host_crystal": {"lattice": "relaxed in r²SCAN", "primitive_cell_Å": ["0.0000 2.7221 -2.7221", "-2.7221 -2.7221 0.0000", "0.0000 2.7221 2.7221"], "atoms_Å": ["Si -2.0415 0.6805 -2.0416", "Si -0.6805 2.0416 2.0416"], "static_permittivity_in_r2SCAN_xx_yy_zz": [11.7, 11.7, 11.7], "supercells": {"small": {"atoms": 64, "nearest_image_Å": 10.9}, "main": {"atoms": 216, "nearest_image_Å": 16.3, "matrix": [[-3, -6, -3], [-3, 0, 3], [-3, 0, -3]], "k_point": [0.23, -0.23, -0.25]}, "large": {"atoms": 512, "nearest_image_Å": 21.8}}}, "notes_on_the_results": {"notes_with_values_in_HSE06_unless_they_name_another_method": ["S_Si–v_Si(0) has another spin within 0.1 eV, so its spin is undecided.", "v_Si(0) has another spin within 0.1 eV, so its spin is undecided.", "v_Si(-1) has another spin within 0.1 eV, so its spin is undecided.", "v_Si(-2) has more of the host's atoms off their sites than at 0, so its further carriers may be held by the rearranged host as much as by the defect."]}, "run_times": ["search of many r²SCAN relaxations, four at a time, in the small cell, 14 runs (63 to 64 atoms): 612 to 891 s each on 16 vCPUs (AMD EPYC).", "r²SCAN relaxation, in the main cell, 88 runs: 70 to 495 s each on 8 vCPUs (AMD EPYC).", "HSE06 band edges, in the primitive cell (2 atoms): 7 s on 32 vCPUs (AMD EPYC).", "r²SCAN band edges, in the primitive cell, 2 runs (2 atoms): 6 to 14 s each on 32 vCPUs (AMD EPYC).", "HSE06 relaxation, in the main cell, 15 runs: 7 to 28 s each on one H100.", "r²SCAN single point, in the main cell on 2×2×2 k-points, 24 runs: 87 to 372 s each on 16 vCPUs (AMD EPYC, Intel Xeon).", "r²SCAN single point, in the main cell, 9 runs: 55 to 180 s each on 8 vCPUs (AMD EPYC).", "r²SCAN relaxation, in the large cell: 113 s on 32 vCPUs (AMD EPYC).", "r²SCAN relaxation, in the large cell, 4 runs: 10 to 17 s each on one H100."]}